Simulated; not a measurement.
{"formula": "Sr3Os2O9", "space_group": "R-3m", "property": "magnetic ground state among collinear orders", "method": {"name": "r²SCAN", "program": "dft", "known_error": "On oxides and halides that come out as metals without a U in our tests, it told rightly whether a magnet has a net moment or is an antiferromagnet in 25 of 44, and gave moments to 32 of 38 that have no magnetic order. Its competing phases and elements may have used any of our builds. Put on one zero, their energies agreed within 0.13 meV per atom in nine of ten, but about one magnetic run in fifty ended in another state."}, "notes": ["The moments are spins alone, and a site's is that within a sphere whose radius is about 0.4 of its atom's shortest bond. That holds only a third to three quarters of a 4d or 5d ion's spin.", "A label such as O2 counts that element's sites, in the structure's order.", "The values with spin–orbit coupling rest on a further run, with no atom moved and the spins started along c. All the others leave it out.", "Without a U, r²SCAN can turn an insulating oxide or halide with moments into a metal.", "The magnetic orders were compared without spin–orbit coupling, which is strong on Os, and can change which is lowest.", "r²SCAN can give a metal moments that are too large, or that the real one lacks, and can choose the wrong order."], "caution": "Some of these results are doubtful; see the notes after them.", "structure": {"cell": {"a": 5.517, "c": 20.031}, "sites": [["Sr", "3a", 0, 0, 0], ["Sr", "6c", 0, 0, 0.2097], ["Os", "6c", 0, 0, 0.3931], ["O", "9e", 0.5, 0, 0], ["O", "18h", 0.1645, 0.8355, 0.5593]], "relaxed_in": "r²SCAN", "starting_structure": "a calculated one, made by putting other elements into a structure from the Materials Project or the Crystallography Open Database and relaxing it with the learned potential PET-OMat"}, "values": {"magnetic_order": "antiferromagnetic", "kind_of_order_is_decided_in_this_method": true, "net_moment_μB_per_formula_unit": 0.0, "site_moments_μB": {"Os": [0.64, -0.64], "O2": [0.09, -0.09]}, "with_spin_orbit": {"sizes_of_spin_moments_μB": {"Os": 0.59}}, "without_it_on_the_same_k_points": {"sizes_of_spin_moments_μB": {"Os": 0.64}}, "list_of_orders": [{"order": "the ground state's order (spins opposed in all of the Os–Os pairs at 3.94 Å and none at 4.35 Å)", "energy_meV_per_magnetic_atom": -67}, {"order": "spins opposed in 2/3 of the Os–Os pairs at 3.94 Å and none at 4.35 Å", "energy_meV_per_magnetic_atom": -60}, {"order": "spins opposed in all of the Os–Os pairs at 3.94 Å and all at 4.35 Å", "energy_meV_per_magnetic_atom": -50}, {"order": "spins opposed in 2/3 of the Os–Os pairs at 3.94 Å and all at 4.35 Å", "energy_meV_per_magnetic_atom": -46}, {"order": "no moments", "energy_meV_per_magnetic_atom": 0}]}, "ground_state": {"method": "r²SCAN", "program": "dft", "energy_above_hull_meV_per_atom": 0}, "notes_on_the_results": {"notes": ["By their coarse meshes of k-points, the list's energies can be several meV off.", "Spins are opposed in all of the Os–Os pairs at 3.99 Å and in none at 4.28 Å. The spins form (001) layers 2.4 to 4.3 Å apart, two up and two down. The pairs that O bridges at over 140° are Os–O–Os at 3.99 Å (180°), all opposed.", "This is the lowest state found from ten collinear starts. The list's distances and energies, per Os, are from rougher runs with fewer k-points, on the structure relaxed from parallel spins. With the two compared states relaxed and with the full k-points, this state lies 77 meV per Os below the state without moments. The list leaves out further states, from −19.6 up."]}}